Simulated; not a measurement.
{"material": "amorphous Al₇₅Si₁₈Y₇ oxide", "family": "silicate glasses and oxynitrides", "design": {"base": "Al", "second": "Si", "second_percent": 18, "third": "Y", "third_percent": 7, "fourth": null, "fourth_percent": 0, "nitrogen": 0}, "nominal_atomic_percent": {"Al": 28.96, "O": 61.39, "Si": 6.95, "Y": 2.7}, "method": "One cell of this glass, which learned potentials quenched from the melt and DFT then relaxed. One cell's values scatter about the glass's. Springs kept the hot anions from pairing. So fast a quench leaves more disorder than a real glass has, and the composition may really crystallise or unmix. VASP then calculated the cells in r²SCAN+rVV10 at one k-point, without spin. A cell counts as relaxed if no force is over 0.15 eV/Å. A learned potential proposes how the ions follow a strain or a field, and directions in which it slides are pinned. That can leave one cell's modulus a fifth too high. The moduli are Voigt's averages, an upper bound. Neighbours are counted within 1.32 times the cation's usual distance to its three nearest anions, and their means are over the cations. The mean bond length averages each kind of bond's median. The formation energy is from the elements' crystals and molecules, whose runs had their own cutoff and k-meshes, with no correction. The electrons' responses are plain r²SCAN's. The spectrum is of independent electrons on a finer mesh, with the empty bands raised by HSE06's shift. Tauc's line is fitted where α is 30,000 to 200,000 per cm, and no gap is given where it ends well below the cells' lowest transitions. The index is at 633 nm, from ε∞ in a finite field, with that spectrum's dispersion.", "check_against_measurements": {"summary": "Against measurements on dense films and bulk glasses of oxides and oxynitrides, this method's mean error, and its root-mean-square error in a change, were: density 1% low and 5% (45 cases); Young's modulus 18% low and 21% (29 cases); index 1% high and 3% (34 cases); dielectric constant κ 3% low and 37% (76 cases); Tauc gap 13% low and 23% (31 cases, and 1 with no value). Over amorphous materials of all sorts, they were 1% high and 2% for 50 bond lengths, and 1% high and 13% for 53 coordination numbers. No formation energy or thermal conductivity was compared.", "properties": {"density": {"bar": "met", "least_change_taken_as_resolved": "12%"}, "Young's modulus": {"bar": "missed, with an error in a change of 21% (23% among films), against a bar of 11% and 64% for predicting no change", "least_change_taken_as_resolved": "26%"}, "refractive index": {"bar": "missed, with an error in a change of 4.1% among films, against a bar of 3.5% and 19% for predicting no change", "least_change_taken_as_resolved": "7%"}, "dielectric constant κ": {"bar": "missed, with an error in a change of 37% (45% among films), against a bar of 15% and 90% for predicting no change", "least_change_taken_as_resolved": "45%"}, "Tauc gap": {"bar": "missed, with an error in a change of 23%, against a bar of 9% and 39% for predicting no change", "least_change_taken_as_resolved": "26%"}, "mean bond length": {"bar": "missed, with an error in a change of 2.7% among films, against a bar of 2% and 22% for predicting no change", "least_change_taken_as_resolved": "4%"}, "mean coordination number": {"bar": "missed, with an error in a change of 13% (15% among films), against a bar of 10% and 69% for predicting no change", "least_change_taken_as_resolved": "17%"}}}, "atoms_in_the_cell": {"Al": 29, "O": 62, "Si": 7, "Y": 3}, "density_g_per_cm3": 3.259, "youngs_modulus_gpa": 117.357, "mean_coordination": 4.564, "mean_bond_length_angstrom": 1.837, "formation_energy_ev_per_atom": -3.215, "static_dielectric_constant": 8.985, "refractive_index": 1.677, "tauc_gap_ev": 6.196, "bulk_modulus_gpa": 103.372, "shear_modulus_gpa": 44.766, "electronic_dielectric_constant": 2.77, "hse06_gap_between_levels_at_gamma_ev": 5.753, "failures": [], "structure_from_the_learned_potential": {"cubic_cell_side_angstrom": 10.471, "positions_angstrom": {"Al": [[5.192, 1.586, 6.497], [2.634, 7.179, 3.856], [8.724, 6.039, 5.822], [6.935, 3.368, 4.895], [2.91, 3.939, 2.853], [3.416, 1.34, 2.529], [9.896, 7.921, 3.437], [0.405, 2.533, 2.688], [8.352, 9.121, 6.67], [3.388, 2.04, 8.728], [6.387, 6.492, 1.205], [6.074, 7.766, 6.261], [9.397, 4.811, 3.602], [2.903, 9.24, 9.428], [8.726, 3.55, 0.647], [10.036, 1.291, 6.903], [4.482, 7.088, 8.916], [1.277, 8.404, 1.036], [4.637, 9.558, 4.539], [2.651, 1.008, 5.719], [6.222, 2.434, 9.501], [7.583, 7.412, 8.888], [9.128, 6.488, 1.074], [10.079, 9.466, 9.068], [6.015, 10.021, 8.764], [4.068, 4.74, 10.144], [6.084, 3.333, 2.195], [7.122, 8.587, 2.845], [4.219, 8.92, 1.744]], "O": [[9.096, 0.076, 6.045], [3.297, 5.602, 8.838], [2.89, 7.949, 8.073], [4.389, 2.874, 2.528], [0.858, 8.827, 3.906], [3.654, 8.558, 3.435], [1.872, 2.968, 9.183], [7.825, 7.025, 2.245], [6.705, 9.442, 7.195], [9.005, 4.842, 1.866], [5.347, 1.171, 8.232], [9.853, 6.369, 4.357], [6.307, 9.488, 4.186], [1.063, 8.878, 9.771], [7.184, 8.908, 9.863], [0.053, 0.521, 8.361], [9.352, 10.243, 0.006], [4.429, 0.145, 1.9], [2.003, 2.246, 1.906], [6.764, 1.906, 5.791], [3.044, 8.373, 0.562], [5.203, 6.095, 10.376], [7.887, 7.551, 6.004], [4.393, 0.688, 5.192], [2.242, 9.89, 6.41], [0.54, 5.876, 0.186], [7.474, 10.12, 1.872], [9.379, 3.853, 9.499], [2.965, 4.807, 1.078], [5.891, 5.152, 2.483], [3.569, 5.581, 3.629], [6.924, 0.809, 9.954], [2.383, 0.565, 3.878], [7.269, 2.651, 3.294], [5.388, 4.129, 4.858], [7.016, 3.499, 8.357], [10.105, 7.852, 1.627], [8.813, 5.409, 7.477], [5.723, 6.751, 4.79], [10.257, 3.363, 4.228], [2.287, 7.263, 5.557], [0.981, 4.526, 6.412], [6.055, 6.994, 7.937], [2.376, 3.216, 4.411], [5.693, 8.011, 1.804], [10.319, 0.916, 3.417], [6.942, 3.222, 0.626], [1.055, 4.52, 2.546], [4.55, 3.082, 9.75], [3.492, 2.141, 6.936], [1.001, 1.823, 5.977], [7.895, 6.378, 10.283], [9.238, 2.811, 7.091], [2.828, 0.534, 9.489], [8.085, 4.706, 4.853], [4.466, 8.599, 6.078], [9.87, 2.399, 1.257], [9.061, 8.354, 8.16], [8.623, 8.964, 3.828], [4.707, 8.945, 9.252], [1.818, 6.944, 2.249], [1.319, 10.086, 1.68]], "Si": [[7.782, 10.156, 0.316], [1.544, 5.564, 1.403], [1.044, 10.296, 3.275], [8.547, 3.876, 8.075], [1.069, 3.364, 5.351], [5.181, 5.479, 4.019], [2.863, 8.414, 6.513]], "Y": [[1.195, 4.864, 8.533], [8.02, 0.591, 4.063], [0.884, 1.293, 10.376]]}}, "structure_relaxed_by_dft": {"cubic_cell_side_angstrom": 10.447, "positions_angstrom": {"Al": [[5.178, 1.579, 6.487], [2.602, 7.178, 3.841], [8.723, 6.028, 5.823], [6.91, 3.366, 4.906], [2.899, 3.927, 2.841], [3.414, 1.338, 2.523], [9.867, 7.89, 3.421], [0.407, 2.531, 2.688], [8.34, 9.104, 6.637], [3.387, 2.026, 8.71], [6.385, 6.476, 1.203], [6.062, 7.752, 6.243], [9.347, 4.793, 3.6], [2.9, 9.21, 9.406], [8.699, 3.531, 0.653], [10.011, 1.299, 6.887], [4.479, 7.056, 8.892], [1.275, 8.377, 1.026], [4.622, 9.539, 4.527], [2.638, 1.015, 5.707], [6.206, 2.424, 9.48], [7.578, 7.379, 8.852], [9.115, 6.465, 1.063], [10.068, 9.448, 9.037], [6.007, 9.992, 8.74], [4.063, 4.721, 10.124], [6.069, 3.332, 2.191], [7.113, 8.567, 2.847], [4.219, 8.896, 1.732]], "O": [[9.08, 0.088, 6.025], [3.302, 5.575, 8.811], [2.884, 7.918, 8.059], [4.382, 2.871, 2.526], [0.871, 8.781, 3.882], [3.646, 8.539, 3.421], [1.875, 2.967, 9.16], [7.823, 7.008, 2.254], [6.692, 9.418, 7.17], [8.975, 4.826, 1.863], [5.321, 1.165, 8.223], [9.831, 6.347, 4.347], [6.292, 9.464, 4.181], [1.066, 8.834, 9.734], [7.173, 8.88, 9.829], [0.053, 0.535, 8.345], [9.348, 10.207, 0.009], [4.425, 0.147, 1.884], [2.007, 2.246, 1.906], [6.747, 1.895, 5.784], [3.041, 8.341, 0.562], [5.194, 6.074, 10.359], [7.873, 7.531, 5.987], [4.381, 0.691, 5.181], [2.224, 9.869, 6.399], [0.519, 5.855, 0.18], [7.459, 10.098, 1.867], [9.352, 3.832, 9.485], [2.951, 4.787, 1.07], [5.877, 5.144, 2.481], [3.547, 5.576, 3.612], [6.928, 0.809, 9.915], [2.381, 0.562, 3.87], [7.257, 2.669, 3.294], [5.364, 4.127, 4.86], [6.982, 3.5, 8.333], [10.081, 7.834, 1.614], [8.786, 5.418, 7.489], [5.705, 6.749, 4.775], [10.214, 3.35, 4.221], [2.275, 7.237, 5.549], [0.953, 4.549, 6.383], [6.043, 6.968, 7.911], [2.362, 3.214, 4.399], [5.692, 7.996, 1.799], [10.301, 0.909, 3.418], [6.921, 3.208, 0.624], [1.043, 4.5, 2.541], [4.538, 3.064, 9.738], [3.482, 2.143, 6.921], [0.998, 1.834, 5.974], [7.871, 6.36, 10.262], [9.211, 2.819, 7.069], [2.814, 0.525, 9.463], [8.063, 4.696, 4.874], [4.451, 8.584, 6.063], [9.842, 2.386, 1.264], [9.047, 8.337, 8.131], [8.617, 8.954, 3.824], [4.699, 8.918, 9.227], [1.805, 6.924, 2.235], [1.318, 10.059, 1.666]], "Si": [[7.775, 10.125, 0.309], [1.529, 5.542, 1.396], [1.046, 10.261, 3.263], [8.518, 3.876, 8.065], [1.055, 3.369, 5.338], [5.155, 5.474, 4.012], [2.851, 8.392, 6.504]], "Y": [[1.199, 4.861, 8.502], [8.007, 0.603, 4.046], [0.883, 1.312, 10.35]]}}, "run_times": ["melt and quench on the learned potential PET-MAD-S 1.6 (with VASP's single points, to correct its pressure), 6 runs (101 atoms): 5,600 to 7,130 s each on 4 vCPUs (AMD EPYC).", "r²SCAN+rVV10 relaxation in VASP, 6 runs (101 atoms): 239 to 402 s each on 16 vCPUs (AMD EPYC).", "r²SCAN response to a field in VASP, 4 runs (101 atoms): 560 to 1,079 s each on 16 vCPUs (AMD EPYC, Intel Xeon).", "r²SCAN+rVV10 force constants in VASP, 4 runs (101 atoms): 417 to 732 s each on 16 vCPUs (AMD EPYC, Intel Xeon).", "r²SCAN+rVV10 elastic constants in VASP, 6 runs (101 atoms): 600 to 984 s each on 16 vCPUs (AMD EPYC, Intel Xeon).", "HSE06 levels in VASP, 4 runs (101 atoms): 125 to 192 s each on 16 vCPUs (AMD EPYC, Intel Xeon).", "r²SCAN optical spectrum in VASP, 4 runs (101 atoms): 335 to 570 s each on 16 vCPUs (AMD EPYC, Intel Xeon)."]}